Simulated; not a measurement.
{"formula": "C18H20Cu2I2N2O4S2", "space_group": "P-1", "property": "orbital make-up of the electronic states", "method": {"name": "r²SCAN+rVV10, with Löwdin's projections of the states", "program": "our DFT code", "known_error": "In our tests on 61 crystals, our DFT code and VASP agreed within 0.05 eV on a centre and 1 point on a share nine times in ten, but another choice of orbitals often changes a share by 10 to 60% of itself, and typically moves a centre by 0.1 eV, or by 0.3 for an early metal's d and 0.7 for a metal's p."}, "notes": ["Our DFT code projects the states on free atoms' orbitals, made orthogonal by Löwdin's method, and our own script averages over energy, so counts and shares are approximate.", "A shell's centre is the mean energy of the middle 80% of its filled states, over all its element's atoms, and its marks are the means around their 10% and 90% points. Its count includes its share of the bonds, so a formally empty shell has one too.", "Energies are from the valence-band top, and states are counted down to −12 eV. A shell may have gaps between its marks, so its centre is a mean and needn't be a level. Weight in a distant band can pull a mark far out, and the centre too.", "The shares of the highest filled and the lowest empty state are means over any states that are degenerate with them. Those within 0.3 eV can differ, since a flatter band nearby can outweigh that state.", "The rest of the states lies in shells that aren't named, such as most elements' outer s, or in no orbital, as between the atoms. Most metals' empty p shells aren't projected on, so their neighbours' counts and shares take in part of that weight.", "These states are calculated without spin–orbit coupling, which would split I 5p.", "The remaining notes are on the crystal's structure and ground state.", "r²SCAN binds monovalent Cu in halides too weakly against divalent Cu and the metal, by 0.3 to 0.5 eV for each Cu atom in our tests against measurement. So it makes the real CuCl, CuBr and CuI unstable, and halides with less Cu too stable.", "r²SCAN+rVV10 puts Cu's and Ag's filled d levels too high, so such a compound's gap is typically 0.6 to 1.1 eV too narrow, and can close."], "caution": "Some of these results are doubtful; see the notes after them.", "structure": {"cell": {"a": 4.367, "b": 10.336, "c": 12.104, "alpha": 98.96, "beta": 92.94, "gamma": 95.49}, "sites": [["N", "2i", 0.0516, 0.3245, 0.0971], ["H", "2i", 0.1586, 0.5042, 0.8637], ["H", "2i", 0.0889, 0.4622, 0.317], ["H", "2i", 0.103, 0.7005, 0.2973], ["H", "2i", 0.1449, 0.7227, 0.5289], ["H", "2i", 0.2064, 0.5128, 0.0796], ["H", "2i", 0.2583, 0.5582, 0.5109], ["H", "2i", 0.3972, 0.0413, 0.8607], ["H", "2i", 0.4325, 0.6878, 0.2197], ["H", "2i", 0.4475, 0.4528, 0.2572], ["H", "2i", 0.4872, 0.6899, 0.5991], ["Cu", "2i", 0.3467, 0.0788, 0.5636], ["C", "2i", 0.092, 0.8989, 0.9279], ["C", "2i", 0.0738, 0.4648, 0.1387], ["C", "2i", 0.127, 0.124, 0.9956], ["C", "2i", 0.1458, 0.7695, 0.8636], ["C", "2i", 0.2268, 0.0239, 0.9204], ["C", "2i", 0.2234, 0.2677, 0.0127], ["C", "2i", 0.2351, 0.5005, 0.2561], ["C", "2i", 0.3089, 0.649, 0.2858], ["C", "2i", 0.3377, 0.663, 0.5225], ["O", "2i", 0.328, 0.7455, 0.7929], ["O", "2i", 0.4151, 0.3266, 0.9644], ["S", "2i", 0.4304, 0.3009, 0.5903], ["I", "2i", 0.1669, 0.0104, 0.3474]], "relaxed_in": "r²SCAN+rVV10", "starting_structure": "a measured one from the Crystallography Open Database"}, "values": {"filled_shells": {"N 2p": {"electrons_per_atom": 2.9, "centre_eV": -6.21, "lower_mark_eV": -11.1, "upper_mark_eV": -2.5}, "H 1s": {"electrons_per_atom": 0.6, "centre_eV": -6.47, "lower_mark_eV": -10.4, "upper_mark_eV": -3.9}, "Cu 3d": {"electrons_per_atom": 9.8, "centre_eV": -1.33, "lower_mark_eV": -3.0, "upper_mark_eV": -0.3}, "C 2p": {"electrons_per_atom": 2.6, "centre_eV": -6.6, "lower_mark_eV": -10.0, "upper_mark_eV": -3.5}, "O 2p": {"electrons_per_atom": 4.6, "centre_eV": -5.18, "lower_mark_eV": -8.3, "upper_mark_eV": -2.6}, "S 3p": {"electrons_per_atom": 3.9, "centre_eV": -4.15, "lower_mark_eV": -7.2, "upper_mark_eV": -1.1}, "I 5p": {"electrons_per_atom": 5.5, "centre_eV": -2.7, "lower_mark_eV": -4.3, "upper_mark_eV": -0.4}}, "shares_within_0.3_eV_of_the_valence_band_top_percent": {"Cu 3d": 58, "I 5p": 24, "S 3p": 13, "C 2p": 1, "H 1s": 1, "the rest": 2}, "shares_within_0.3_eV_of_the_conduction_band_bottom_percent": {"C 2p": 67, "O 2p": 29, "I 5p": 1, "Cu 3d": 1, "the rest": 2}, "shares_of_the_highest_filled_state_percent": {"Cu 3d": 52, "I 5p": 39, "S 3p": 5, "H 1s": 1, "the rest": 3}, "shares_of_the_lowest_empty_state_percent": {"C 2p": 66, "O 2p": 30, "Cu 3d": 1, "I 5p": 1, "the rest": 2}}, "ground_state": {"method": "r²SCAN+rVV10", "program": "our DFT code", "energy_above_hull_meV_per_atom": 184, "magnetic_order": "none"}, "notes_on_the_results": {"notes": ["What a shell has below the lowest energy that is counted, as in the 2s bands of N, O and F, is left out, so its count can be short. That limit may run through a band here, so the marks and centres of N 2p, H 1s and C 2p may depend on it."]}, "run_times": {"this_property": ["Our DFT code, r²SCAN+rVV10 single point with density of states (50 atoms, 63 k-points, 390-point k-mesh for the density of states): 2.4 min on 16 vCPUs (AMD EPYC)."]}}